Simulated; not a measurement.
{"formula": "TbCo6Ge6", "space_group": "P6/mmm", "property": "plasma frequency and Fermi velocity", "method": {"name": "r²SCAN", "program": "Our DFT code and BoltzTraP2 26.3.1", "known_error": "In our tests on 28 metals, its plasma frequencies missed the measured ones by 13% in the median and were mostly too high, most of all in the magnets Fe and FeSn, at 1.7 and 2.6 times the measured."}, "notes": ["BoltzTraP2 interpolated the bands from 207 irreducible k-points. The sums over the Fermi surface are at 300 K, without spin–orbit coupling, averaged over magnetic domains. The plasma frequency is Drude's, unscreened. All electrons are taken to have one mean free path λ, which isn't calculated. Correlations that make electrons heavier are left out.", "These are the figures of the magnetic order that is given, and can change much with that order.", "The remaining notes are on the crystal's structure and ground state.", "A real form can lie above another if it is made at high pressure or temperature. DFT can also misrank two forms, as r²SCAN puts rutile above anatase, and hcp Co above bcc.", "Tb is calculated as trivalent, with its 4f electrons held in the core, so their moment and levels are left out. Its PAW file is pslibrary's, regenerated with an added f projector that was set by agreement with VASP.", "r²SCAN puts the magnetic metals Cr, Fe and Co too low in energy beside many of their compounds, so one that has been made can seem unstable, most of all where that element is among its competing phases.", "A non-collinear magnetic order, of which none was calculated, may be lower.", "r²SCAN can give a metal moments that are too large, or that the real one lacks, and can choose the wrong order."], "caution": "The crystal's structure or ground state is in some doubt; see the notes after the results.", "structure": {"cell": {"a": 5.074, "c": 7.79}, "sites": [["Tb", "1a", 0, 0, 0], ["Co", "6i", 0.5, 0, 0.2513], ["Ge", "2c", "1/3", "2/3", 0], ["Ge", "2d", "1/3", "2/3", 0.5], ["Ge", "2e", 0, 0, 0.3458]], "relaxed_in": "r²SCAN", "starting_structure": "a calculated one from the Materials Project"}, "values": {"plasma_frequency_eV": 2.13, "rms_fermi_velocity_1e5_m_per_s": 3.25, "resistivity_times_mean_free_path_1e-16_ohm_m2": 37.7, "lowest_plasma_frequency_eV": 1.69, "highest_plasma_frequency_eV": 2.81, "resistivity_times_mean_free_path_along_best_axis_1e-16_ohm_m2": 23.0, "resistivity_times_mean_free_path_along_worst_axis_1e-16_ohm_m2": 55.5}, "ground_state": {"method": "r²SCAN", "program": "our DFT code", "energy_above_hull_meV_per_atom": 85, "magnetic_order_without_4f_moments": "antiferromagnetic"}, "notes_on_the_results": {"notes": ["The plasma frequency is 1.69 eV in the ab plane and 2.81 along c, with a root mean square of 2.13. On their own k-mesh, these sums have 0.22 states per eV and atom at the Fermi level.", "The resistivity times λ is 55.5 × 10⁻¹⁶ Ω m² in the ab plane and 23.0 along c, with a harmonic mean of 37.7.", "The remaining notes are on the crystal's structure and ground state.", "Another structure of this formula, one built by analogy with a form of TbFe₆Ge₆, in space group Cmc2_1, lies 6 meV per atom below the crystal."]}, "run_times": {"this_property": ["Our DFT code, r²SCAN single point with band energies, 3 runs (13 atoms, 800 k-points, spin-polarised): from 85 s (bands at 93 k-points) to 2.0 min (bands at 320 k-points) on 16 vCPUs (AMD EPYC), summing to 5.4 min.", "BoltzTraP2, band interpolation and Boltzmann transport, 2 runs (13 atoms, 12 bands): 5 s (93 irreducible k-points) and 5 s (207 irreducible k-points) on 4 vCPUs (Intel Xeon).", "Together these used 87 vCPU-minutes."]}}